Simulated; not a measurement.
{"formula": "Ba2InO3Cl", "space_group": "P4/nmm", "property": "orbital make-up of the electronic states", "method": {"name": "r²SCAN, with Löwdin's projections of the states", "program": "our DFT code", "known_error": "In our tests on 61 crystals, our DFT code and VASP agreed within 0.05 eV on a centre and 1 point on a share nine times in ten, but another choice of orbitals often changes a share by 10 to 60% of itself, and typically moves a centre by 0.1 eV, or by 0.3 for an early metal's d and 0.7 for a metal's p."}, "notes": ["Our DFT code projects the states on free atoms' orbitals, made orthogonal by Löwdin's method, and our own script averages over energy, so counts and shares are approximate.", "A shell's centre is the mean energy of the middle 80% of its filled states, over all its element's atoms, and its marks are the means around their 10% and 90% points. Its count includes its share of the bonds, so a formally empty shell has one too.", "What a shell has below the lowest energy that is counted, as in the 2s bands of N, O and F, is left out, so its count can be short.", "Energies are from the valence-band top, and states are counted down to −12 eV, or −17 for Ba 5p and In 5s. A shell may have gaps between its marks, so its centre is a mean and needn't be a level. Weight in a distant band can pull a mark far out, and the centre too.", "The shares of the highest filled and the lowest empty state are means over any states that are degenerate with them. Those within 0.3 eV can differ, since a flatter band nearby can outweigh that state.", "The rest of the states lies in shells that aren't named, such as most elements' outer s, or in no orbital, as between the atoms. At the lowest empty state it is so large that the named shells are a poor description. Most metals' empty p shells aren't projected on, so their neighbours' counts and shares take in part of that weight.", "The empty d shell of Ba is projected on for the shares, and not for the counts.", "The d shell of Ba is wide enough to take in part of the neighbours' states, so its weight in the filled states can be too high.", "These states are calculated without spin–orbit coupling, which would split Ba 5p and In 5p.", "The remaining notes are on the crystal's structure and ground state.", "The gap in r²SCAN is typically 20 to 30% too narrow, by our tests."], "structure": {"origin_choice": 2, "cell": {"a": 4.238, "c": 15.067}, "sites": [["Ba", "2c", 0.25, 0.25, 0.0946], ["Ba", "2c", 0.25, 0.25, 0.3511], ["In", "2c", 0.25, 0.25, 0.7868], ["O", "2c", 0.25, 0.25, 0.9255], ["O", "4f", 0.75, 0.25, 0.237], ["Cl", "2c", 0.25, 0.25, 0.5751]], "relaxed_in": "r²SCAN", "starting_structure": "a calculated one from the Materials Project"}, "values": {"filled_shells": {"Ba 5p": {"electrons_per_atom": 5.9, "centre_eV": -10.98, "lower_mark_eV": -11.3, "upper_mark_eV": -10.4}, "In 5s": {"electrons_per_atom": 0.6, "centre_eV": -4.91, "lower_mark_eV": -9.7, "upper_mark_eV": -3.2}, "In 5p": {"electrons_per_atom": 0.8, "centre_eV": -2.81, "lower_mark_eV": -6.5, "upper_mark_eV": -1.3}, "O 2p": {"electrons_per_atom": 5.2, "centre_eV": -1.4, "lower_mark_eV": -3.6, "upper_mark_eV": -0.6}, "Cl 3p": {"electrons_per_atom": 5.7, "centre_eV": -2.79, "lower_mark_eV": -3.5, "upper_mark_eV": -2.1}}, "shares_within_0.3_eV_of_the_valence_band_top_percent": {"O 2p": 93, "Ba 5d": 1, "the rest": 6}, "shares_within_0.3_eV_of_the_conduction_band_bottom_percent": {"In 5s": 41, "O 2p": 10, "In 5p": 6, "Cl 3p": 4, "Ba 5d": 2, "the rest": 38}, "shares_of_the_highest_filled_state_percent": {"O 2p": 93, "the rest": 7}, "shares_of_the_lowest_empty_state_percent": {"In 5s": 39, "O 2p": 7, "In 5p": 6, "Cl 3p": 3, "the rest": 45}}, "ground_state": {"method": "r²SCAN", "program": "our DFT code", "energy_above_hull_meV_per_atom": 0, "magnetic_order": "none"}, "notes_on_the_results": {"notes": ["The highest energy at which Ba 5p holds most of the states is −10.60 eV, and the next band begins 4.55 eV above that."]}, "run_times": {"this_property": ["Our DFT code, r²SCAN single point with density of states, 2 runs (14 atoms, 108 k-points, 676-point k-mesh for the density of states): 14 to 20 s each on 16 vCPUs (AMD EPYC).", "Of these, the runs added for the analysis of the shells (methods run: r²SCAN) used 5.3 vCPU-minutes.", "Of these, the runs added for the analysis of the band edges (methods run: r²SCAN) used 3.7 vCPU-minutes.", "A calculation may also rest on runs that weren't added for it."]}}